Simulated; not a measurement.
{"formula": "GaAsO4", "space_group": "P3_121", "property": "piezoelectric response", "method": {"name": "r²SCAN, from the Berry phases and stresses of strained cells, the Born charges and the vibrations at Γ, at 0 K", "program": "dft", "known_error": "In our tests of r²SCAN on three crystals like wurtzite, d₃₃ was 2 to 20% from the measured one, and a soft crystal's coefficients, or those whose electrons' and atoms' parts largely cancel, can be much further off."}, "notes": ["The coefficients are the independent ones of one domain, in Voigt's notation, with x along a and y in the plane of a and b. e is for a held strain, and d for a free crystal.", "The remaining notes are on the crystal's structure and ground state.", "The gap in r²SCAN is typically 20 to 30% too narrow, by our tests."], "structure": {"cell": {"a": 4.999, "c": 11.439}, "sites": [["Ga", "3a", 0.451, 0, "1/3"], ["As", "3b", 0.4491, 0, "5/6"], ["O", "6c", 0.0801, 0.6825, 0.2836], ["O", "6c", 0.1014, 0.7044, 0.7949]], "relaxed_in": "r²SCAN", "starting_structure": "a measured one from the Crystallography Open Database"}, "values": {"largest_longitudinal_e_C_per_m2": 0.24, "largest_longitudinal_d_pC_per_N": 7.4, "largest_shear_d_pC_per_N": 15.4, "size_of_hydrostatic_d_pC_per_N": 0.0, "largest_longitudinal_g_mV_m_per_N": 128, "largest_thickness_coupling_k2_percent": 1.9, "largest_shear_thickness_coupling_k2_percent": 7.2, "largest_clamped_film_e31f_C_per_m2": 0.42, "largest_harvesting_figure_GPa": 3.3, "e_C_per_m2": {"e11": 0.24, "e14": 0.16}, "d_pC_per_N": {"d11": 7.4, "d14": 6.0}, "elastic_constants_GPa": {"C11": 54.9, "C12": 22.5, "C13": 24.2, "C33": 98.6, "C44": 28.3, "C14": -0.5}}, "measured": ["Measured: C11 59.3 GPa (by Brillouin spectroscopy, on a single crystal).", "Measured: C11 59.32 GPa (single crystal, Brillouin spectroscopy).", "Measured: C12 21.1 GPa (single crystal, Brillouin spectroscopy).", "Measured: C33 103.5 GPa (single crystal, Brillouin spectroscopy).", "Measured: C44 30.7 GPa (single crystal, Brillouin spectroscopy)."], "ground_state": {"method": "r²SCAN", "program": "dft", "energy_above_hull_meV_per_atom": 0, "magnetic_order": "none"}, "notes_on_the_results": {"notes": ["The longitudinal e is largest in size along a, at +0.24 C/m². Of that, −0.20 comes from the electrons with the atoms held, and +0.44 from the atoms' shifts, to which the vibration at 848 cm⁻¹ (86% O and 13% As, by kinetic energy) gives +0.29.", "A plate's most nearly longitudinal thickness vibration has a coupling k² of up to 1.9%, with the plate's normal along a. Along it, the static permittivity with the cell held is 6.0, and the stiffness against stretching is 55 GPa. A shear thickness vibration's k² is up to 7.2%, with the normal along (x, y, z) = (0.00, 0.97, 0.24). Its motion is along (x, y, z) = (1.00, 0.00, 0.00), with an e of 0.26 C/m² in size and a stiffness at zero field of 16.7 GPa. The static permittivity along that normal is 6.0.", "In a film that its substrate holds in the plane, the transverse coefficient e₃₁,f, which is the charge on its faces for a stretch in the plane, is up to 0.42 C/m² in size, with the film's normal along a. With that normal, e₃₁,f is −0.42 C/m² for a stretch along (x, y, z) = (0.00, 0.89, −0.46), against −0.02 for one across that. Of the −0.42, +0.34 comes from the electrons with the atoms held, and −0.76 from the atoms' shifts, to which the vibration at 848 cm⁻¹ (86% O and 13% As, by kinetic energy) gives −0.59. The harvesting figure e₃₁,f²/ε is up to 3.3 GPa, with the normal along a, where the film's relative permittivity is 6.1.", "In size, the largest longitudinal d is 7.4 pC/N, along a. The largest voltage coefficient g of a plate with electrodes on its faces, which is d over the free crystal's permittivity, both along its normal, is 128 mV m/N, along a. The largest shear coefficient of any cut is 15.4 pC/N in size, with the field along (x, y, z) = (0.00, 0.98, 0.19), and the shear in a plane that contains the field. The crystal isn't polar, so an equal pressure on all sides gives no polarisation."]}, "run_times": {"this_property": ["r²SCAN DFPT Γ-point phonons, permittivity and Born charges with their ground state (18 atoms, 50 k-points, 50-point k-mesh for the density and further k-points of its own for the field's response): 1.8 min on 4 vCPUs (Intel Xeon 6975P-C).", "r²SCAN single point with Berry-phase polarisation, 5 runs (18 atoms, 75 k-points): 26 s to 1.7 min each on 4 vCPUs, summing to 5.1 min.", "Together these used 28 vCPU-minutes."]}}